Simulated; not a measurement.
{"formula": "KAgCoCl6", "space_group": "C2", "property": "band gap", "method": {"name": "HSE06, without phonons or spin–orbit coupling", "program": "dft", "known_error": "In our tests on 44 magnetic insulators of 3d metals, HSE06 missed the measured gap, mostly an edge of absorption, by 0.7 eV on average, and was usually too wide."}, "notes": ["Whether the gap is direct is judged in the zone of the magnetic cell, which is twice as large as the crystal's primitive cell and folds its bands.", "HSE06 can hold up moments and open a false gap in a compound that is really a metal, as many with one d electron or a mixed valence are.", "The remaining notes are on the crystal's structure and ground state.", "The crystal's structure is within 0.1 Å of space group P312.", "r²SCAN+U+rVV10 can choose the wrong magnetic order, or give one to a crystal that really has none.", "With a U, an order of the d orbitals can distort a crystal far more than it really does."], "caution": "The crystal's structure or ground state is in some doubt; see the notes after the results.", "structure": {"cell": {"a": 6.34, "b": 11.058, "c": 6.79, "beta": 90.18}, "sites": [["K", "2a", 0, 0, 0], ["Ag", "2b", 0, 0.6658, 0.5], ["Co", "2b", 0, 0.3327, 0.5], ["Cl", "4c", 0.1258, 0.496, 0.7111], ["Cl", "4c", 0.177, 0.1857, 0.7078], ["Cl", "4c", 0.1878, 0.8181, 0.7085]], "relaxed_in": "r²SCAN+U+rVV10 (U = 2.3 eV on Co)", "starting_structure": "a calculated one from the Alexandria database"}, "values": {"band_gap_eV": 1.36, "gap_type": "direct", "least_direct_gap_eV": 1.36, "sizes_of_the_largest_moments_within_atomic_spheres_μB": {"Co": 2.69, "Ag": 0.63, "Cl": 0.23}}, "ground_state": {"method": "r²SCAN+U+rVV10", "program": "dft", "energy_above_hull_meV_per_atom": 77, "band_gap_eV": 0.57, "magnetic_order": "antiferromagnetic", "kind_of_order_is_decided_in_this_method": false}, "notes_on_the_results": {"notes": ["The remaining notes are on the crystal's structure and ground state.", "The crystal's relaxation began in space group P312 with 9 atoms in the primitive cell, and didn't keep that symmetry.", "The magnetic order is undecided, since the lowest states are too close to rank with confidence."]}, "run_times": {"this_property": ["HSE06 single point with band energies (18 atoms, 24 k-points, bands at 8 k-points, spin-polarised): 61 s on 32 vCPUs (AMD EPYC)."]}}